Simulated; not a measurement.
{"formula": "GdAl22O34", "space_group": "P-1", "property": "orbital make-up of the electronic states", "method": {"name": "r²SCAN, with Löwdin's projections of the states", "program": "our DFT code", "known_error": "In our tests on 61 crystals, our DFT code and VASP agreed within 0.05 eV on a centre and 1 point on a share nine times in ten, but another choice of orbitals often changes a share by 10 to 60% of itself, and typically moves a centre by 0.1 eV, or by 0.3 for an early metal's d and 0.7 for a metal's p."}, "notes": ["Our DFT code projects the states on free atoms' orbitals, made orthogonal by Löwdin's method, and our own script averages over energy, so counts and shares are approximate.", "A shell's centre is the mean energy of the middle 80% of its filled states, over all its element's atoms, and its marks are the means around their 10% and 90% points. Its count includes its share of the bonds, so a formally empty shell has one too.", "r²SCAN puts Gd's filled 4f states about 3 eV too high, and its empty ones too low.", "Energies are from the valence-band top, and states are counted down to −12 eV. A shell may have gaps between its marks, so its centre is a mean and needn't be a level. Weight in a distant band can pull a mark far out, and the centre too.", "The shares of the highest filled and the lowest empty state are means over any states that are degenerate with them. Those within 0.3 eV can differ, since a flatter band nearby can outweigh that state.", "The rest of the states lies in shells that aren't named, such as most elements' outer s, or in no orbital, as between the atoms. Most metals' empty p shells aren't projected on, so their neighbours' counts and shares take in part of that weight.", "The d shell of Gd is wide enough to take in part of the neighbours' states, so its weight in the filled states can be too high.", "These states are calculated without spin–orbit coupling, which would split Gd 4f.", "The remaining notes are on the crystal's structure and ground state.", "r²SCAN can choose the wrong magnetic order, or give one to a crystal that really has none."], "caution": "Some of these results are doubtful; see the notes after them.", "values": {"filled_shells": {"Gd 5d": {"electrons_per_atom": 1.4, "centre_eV": -3.15, "lower_mark_eV": -8.4, "upper_mark_eV": 0.0}, "Gd 4f": {"electrons_per_atom": 7.0, "centre_eV": -6.86, "lower_mark_eV": -7.1, "upper_mark_eV": -6.6}, "Al 3p": {"electrons_per_atom": 0.7, "centre_eV": -8.45, "lower_mark_eV": -10.5, "upper_mark_eV": -6.3}, "O 2p": {"electrons_per_atom": 5.2, "centre_eV": -7.34, "lower_mark_eV": -10.2, "upper_mark_eV": -5.3}}, "shares_within_0.3_eV_of_the_valence_band_top_percent": {"Gd 5d": 72, "Al 3p": 4, "O 2p": 3, "Gd 4f": 1, "the rest": 20}, "shares_within_0.3_eV_of_the_conduction_band_bottom_percent": {"Gd 4f": 99}, "shares_of_the_highest_filled_state_percent": {"Gd 5d": 73, "Al 3p": 4, "O 2p": 3, "Gd 4f": 1, "the rest": 19}, "shares_of_the_lowest_empty_state_percent": {"Gd 4f": 99, "the rest": 1}}, "structure": {"cell": {"a": 5.592, "b": 9.711, "c": 11.664, "alpha": 97.9, "beta": 103.56, "gamma": 90.2}, "sites": [["Gd", "1a", 0, 0, 0], ["Al", "1b", 0, 0, 0.5], ["Al", "1h", 0.5, 0.5, 0.5], ["Al", "2i", 0.0243, 0.674, 0.5489], ["Al", "2i", 0.104, 0.2034, 0.718], ["Al", "2i", 0.1444, 0.5485, 0.2837], ["Al", "2i", 0.1543, 0.0509, 0.2946], ["Al", "2i", 0.1704, 0.7231, 0.8505], ["Al", "2i", 0.3298, 0.775, 0.1472], ["Al", "2i", 0.3533, 0.4511, 0.7168], ["Al", "2i", 0.3553, 0.9511, 0.7165], ["Al", "2i", 0.3966, 0.2979, 0.2855], ["Al", "2i", 0.4757, 0.8241, 0.4472], ["O", "2i", 0.0444, 0.8597, 0.5983], ["O", "2i", 0.055, 0.3508, 0.6126], ["O", "2i", 0.1116, 0.7027, 0.2106], ["O", "2i", 0.1121, 0.1963, 0.2076], ["O", "2i", 0.1321, 0.0442, 0.7882], ["O", "2i", 0.1418, 0.5464, 0.7925], ["O", "2i", 0.1878, 0.907, 0.4002], ["O", "2i", 0.2112, 0.7873, 0.9991], ["O", "2i", 0.2156, 0.4037, 0.3992], ["O", "2i", 0.2845, 0.0939, 0.604], ["O", "2i", 0.312, 0.5943, 0.5985], ["O", "2i", 0.3522, 0.9566, 0.2066], ["O", "2i", 0.3621, 0.4527, 0.2158], ["O", "2i", 0.3898, 0.2979, 0.794], ["O", "2i", 0.3891, 0.7967, 0.7874], ["O", "2i", 0.4481, 0.1482, 0.3913], ["O", "2i", 0.4529, 0.6402, 0.3996]], "relaxed_in": "r²SCAN", "starting_structure": "a calculated one from the Materials Project"}, "ground_state": {"method": "r²SCAN", "program": "our DFT code", "energy_above_hull_meV_per_atom": 62, "magnetic_order": "antiferromagnetic"}, "notes_on_the_results": {"notes": ["What a shell has below the lowest energy that is counted, as in the 2s bands of N, O and F, is left out, so its count can be short. That limit may run through a band here, so the marks and centres of Al 3p and O 2p may depend on it.", "The remaining notes are on the crystal's structure and ground state.", "In r²SCAN, a gap as narrow as this crystal's is often half the real one, or less."]}, "run_times": {"this_property": ["Our DFT code, r²SCAN single point with density of states (114 atoms, 36 k-points, 180-point k-mesh for the density of states, spin-polarised): 29 min on 16 vCPUs (AMD EPYC)."]}}